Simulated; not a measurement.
{"formula": "C12H12BIN2O3", "space_group": "P-1", "property": "spin–orbit splittings at the band edges", "method": {"name": "r²SCAN with spin–orbit coupling", "program": "dft", "known_error": "In our tests on 11 semiconductors with no atom heavier than tellurium, r²SCAN's split-off energies were typically 5% under the measured ones (in Carrier and Wei, arXiv:cond-mat/0403409), while its gaps are usually too narrow, and its spin splittings have had only one test against measurement (Sakano et al., arXiv:1205.3005)."}, "notes": ["The bands, and so the gap, were made self-consistent with spin–orbit coupling, with no atom moved.", "The crystal has an inversion, which with time reversal keeps every level twofold, so no band's spins are split.", "Coordinates of k are in the reciprocal axes of the conventional cell.", "The remaining notes are on the crystal's structure and ground state.", "In a crystal of molecules, the gap in r²SCAN+rVV10 was typically 35 to 45% narrower than by G₀W₀ in our tests."], "caution": "Some of these results are doubtful; see the notes after them.", "structure": {"cell": {"a": 5.083, "b": 11.006, "c": 11.958, "alpha": 77.78, "beta": 84.65, "gamma": 77.61}, "sites": [["C", "2i", 0.0225, 0.4435, 0.1761], ["C", "2i", 0.0565, 0.3958, 0.3017], ["C", "2i", 0.0766, 0.7299, 0.5217], ["C", "2i", 0.1028, 0.6873, 0.6385], ["C", "2i", 0.2, 0.1188, 0.0055], ["C", "2i", 0.2382, 0.4325, 0.362], ["C", "2i", 0.2391, 0.067, 0.1207], ["C", "2i", 0.2481, 0.386, 0.4791], ["C", "2i", 0.3526, 0.2039, 0.942], ["C", "2i", 0.4144, 0.8108, 0.8856], ["C", "2i", 0.4331, 0.1035, 0.1738], ["C", "2i", 0.4543, 0.7626, 1.0011], ["H", "2i", 0.0484, 0.0916, 0.9633], ["H", "2i", 0.089, 0.2754, 0.6795], ["H", "2i", 0.1219, -0.0006, 0.1681], ["H", "2i", 0.1973, 0.7949, 0.4721], ["H", "2i", 0.2454, 0.7183, 0.6823], ["H", "2i", 0.2162, 0.5071, 0.0265], ["H", "2i", 0.2639, 0.7823, 0.8441], ["H", "2i", 0.3063, 0.721, 0.2295], ["H", "2i", 0.3642, 0.4988, 0.3205], ["H", "2i", 0.3291, 0.6979, 0.0472], ["H", "2i", 0.3825, 0.4131, 0.5307], ["H", "2i", 0.4165, 0.4653, 0.1452], ["B", "2i", 0.3151, 0.255, 0.8106], ["O", "2i", 0.0758, 0.2581, 0.766], ["O", "2i", 0.1953, 0.5531, 0.8655], ["O", "2i", 0.4824, 0.7039, 0.2619], ["N", "2i", 0.0938, 0.3071, 0.5365], ["N", "2i", 0.2309, 0.4812, 0.1135], ["I", "2i", 0.4875, 0.9773, 0.6537]], "relaxed_in": "r²SCAN+rVV10", "starting_structure": "a measured one from the Crystallography Open Database"}, "values": {"r²SCAN_gap_without_the_coupling_eV": 2.81, "r²SCAN_gap_with_the_coupling_eV": 2.73, "valence_top_at": "Γ", "conduction_bottom_at": "zone-boundary point k = (0.5, 0.5, 0)", "valence_spin_splitting_meV": 0, "valence_spin_splitting_coefficient_α_eV_Å": 0, "conduction_spin_splitting_meV": 0, "conduction_spin_splitting_coefficient_α_eV_Å": 0}, "ground_state": {"method": "r²SCAN+rVV10", "program": "dft", "energy_above_hull_meV_per_atom": 232, "magnetic_order": "none"}, "notes_on_the_results": {"notes": ["Without the coupling, the valence edge at Γ has three levels within 579 meV. With it, the second pair of levels there lies 305 meV lower than the first, and the third 677 meV lower. The closest fit to one threefold level has a split-off energy of 318 meV. That doesn't count as a value, since levels so far apart may be unrelated, and fit by chance.", "Without the coupling, the conduction edge isn't a threefold level that lies clear of the other bands, so it gets no split-off energy."]}, "run_times": {"this_property": ["r²SCAN single point, 2 runs (62 atoms): 12 s (16 k-points) and 34 s (72 k-points) on 16 vCPUs (Intel Xeon).", "r²SCAN single point with band energies, 2 runs (62 atoms, 16 k-points): 22 s (bands at 30 k-points) and 56 s (bands at 80 k-points) on 16 vCPUs (Intel Xeon).", "r²SCAN+SOC single point with band energies (62 atoms, 16 k-points, with a search for the band edges over many further k-points): 21 s on 16 vCPUs (AMD EPYC).", "Together these used 39 vCPU-minutes."]}}